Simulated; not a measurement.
{"formula": "Al7BN8", "space_group": "Cm", "property": "core-level shift in X-ray photoemission", "of": {"line": "N 1s", "reference": "TiN, in space group 225"}, "method": {"name": "r²SCAN without spin–orbit coupling, with a core electron taken out of one atom in a supercell of 64 atoms, and the valence electrons relaxed (ΔSCF). Our own script subtracts the reference crystal's result", "program": "VASP 6.6.1, with our DFT code and pydefect 0.10.1 for a charged supercell's images", "known_error": "In our tests on 31 lines of mostly covalent crystals with a gap and no oxygen or halogen, it missed the measured shifts by 0.3 eV on average, usually too high, and by about 0.9 in diamond, AlN and ZnS, while in ionic oxides most shifts were about 1 eV too high."}, "notes": ["The hole leaves the supercell charged. The screening part includes a correction of +0.56 eV for its periodic images, with the electrons' permittivity of 4.3 to 4.4 that our DFT code gives in r²SCAN.", "Counted from the valence band's top, as the known error's measurements of such crystals are too, a shift tells as much of that top as of the atom's charge. Counted from the Fermi level, as most spectra are, the line would lie higher by up to that top's real distance from the conduction band. The top is r²SCAN's, whose error differs between kinds of state, so a small shift between two crystals with unlike tops may be the functional's.", "The sites of N are numbered as the structure lists them, and a value without a site is the mean over its atoms.", "A positive shift is a higher binding energy than the reference's. The initial-state part is from the level's depth in the ground state, and the screening part is positive where the hole is screened less well than in the reference. Satellites, vibrations and surfaces are left out.", "The level's depth is from the crystal's own cell, and the screening part from two runs of the supercell with the same settings, with the hole and without. There the hole's atom is a species of its own, and the others may have softer PAW files.", "The reference was calculated at its measured structure.", "The remaining notes are on the crystal's structure and ground state.", "The gap in r²SCAN is typically 20 to 30% too narrow, by our tests."], "values": {"binding_energy_from_the_valence_band_top_eV": 395.01, "binding_energy_shift_eV": -2.16, "initial_state_part_eV": -3.78, "screening_part_eV": 1.62, "binding_energy_from_the_valence_band_top_by_site_eV": {"N1": 394.8, "N2": 395.19, "N3": 395.24, "N4": 394.75, "N5": 395.2, "N6": 394.86}, "binding_energy_shift_by_site_eV": {"N1": -2.37, "N2": -1.98, "N3": -1.93, "N4": -2.42, "N5": -1.97, "N6": -2.31}, "initial_state_part_by_site_eV": {"N1": -4.1, "N2": -3.6, "N3": -3.43, "N4": -4.21, "N5": -3.44, "N6": -3.99}, "screening_part_by_site_eV": {"N1": 1.73, "N2": 1.62, "N3": 1.5, "N4": 1.79, "N5": 1.47, "N6": 1.68}, "counted_from": "the valence band's top", "reference_counted_from": "the Fermi level"}, "structure": {"cell": {"a": 9.765, "b": 6.091, "c": 7.182, "beta": 132.7}, "sites": [["Al", "2a", 0, 0, 0], ["Al", "2a", 0.0951, 0, 0.6771], ["Al", "2a", 0.5158, 0, 0.004], ["Al", "4b", 0.2637, 0.2519, 0.5113], ["Al", "4b", 0.3422, 0.2446, 0.1726], ["B", "2a", 0.5887, 0, 0.6741], ["N", "2a", 0.3235, 0, 0.0039], ["N", "2a", 0.4203, 0, 0.6709], ["N", "2a", 0.7938, 0, 0.9766], ["N", "2a", 0.9055, 0, 0.6749], ["N", "4b", 0.0727, 0.2707, 0.5221], ["N", "4b", 0.1504, 0.2458, 0.1743]], "relaxed_in": "r²SCAN", "starting_structure": "an ordered model of a disordered alloy, made by putting other elements into a structure from the Materials Project or the Crystallography Open Database and relaxing it with the learned potential PET-OMat"}, "ground_state": {"method": "r²SCAN", "program": "our DFT code", "energy_above_hull_meV_per_atom": 136, "magnetic_order": "none"}, "run_times": {"this_property": ["Our DFT code, r²SCAN DFPT permittivity and Born charges with their ground state (16 atoms, 4×4×4 k-mesh, 4×4×4 k-mesh for the density and further k-points of its own for the field's response): 9 s on 16 vCPUs (AMD EPYC).", "pydefect, image-charge correction: 1 s on 4 vCPUs (AMD EPYC).", "Its runs, timed or not, include those on its reference."]}}